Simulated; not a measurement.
{"formula": "VWIr6", "space_group": "P-6m2", "property": "optical response and colour of a metal", "method": {"name": "r²SCAN", "program": "dft", "known_error": "In our tests on 21 metals, its reflectance near 633 nm missed the measured one by 4 percentage points in the median, but by 19 to 28 in copper, TiN and AuAl₂, and in an earlier test by 38 in VN."}, "notes": ["The spectrum is that of independent particles, without local fields or spin–orbit coupling. The free electrons' damping isn't calculated, but taken as 0.1 eV. The transitions between bands are smeared by 0.1 eV, and their lifetimes, which would smooth peaks and dips, are left out.", "A reflectance is a flat surface's at normal incidence, and the colour is that of its mirror reflection in daylight. They and ε are means over polarisations. The film is free-standing and has that mean ε, and the sunlight is AM1.5G. The sphere is far smaller than the wavelength, and a value for a range is a mean over photon energy.", "The lowest plasmon is taken as the first energy at which ε₁ rises through zero with an ε₂ under 2, or under 5 if that zero is sharp."], "structure": {"cell": {"a": 5.47, "c": 4.361}, "sites": [["V", "1a", 0, 0, 0], ["W", "1d", "1/3", "2/3", 0.5], ["Ir", "3j", 0.5007, 0.4993, 0], ["Ir", "3k", 0.8343, 0.1657, 0.5]], "relaxed_in": "r²SCAN", "starting_structure": "a calculated one from the Open Quantum Materials Database"}, "values": {"unscreened_plasma_energy_of_free_electrons_eV": 4.82, "least_unscreened_plasma_energy_over_polarisations_eV": 4.5, "polarisation_of_plasmon_and_onset": "along c", "lowest_plasmon_eV": null, "interband_onset_eV": null, "reflectance_percent": {"450 nm": 65, "550 nm": 61, "633 nm": 60, "650 nm": 60}, "permittivity_at_633_nm": {"ε1": 15, "ε2": 41}, "interband_ε2": {"0.5 eV": 34, "0.75 eV": 39, "1 eV": 40, "1.25 eV": 32, "1.5 eV": 40, "2 eV": 40, "3 eV": 37, "5 eV": 13}, "colour_CIELAB": {"L*": 82, "a*": 1, "b*": -3, "C*": 3}, "sunlight_absorbed_by_an_opaque_piece_percent": 38, "daylight_through_a_10_nm_film_percent": 9, "width_of_hyperbolic_range_eV": 0.0, "absorption_of_a_small_sphere_in_water_um2_per_um3": {"400 to 700 nm": 5.9, "700 to 1350 nm": 2.7}, "mean_interband_ε2_from_800_to_2500_nm": 37}, "ground_state": {"method": "r²SCAN", "program": "dft", "energy_above_hull_meV_per_atom": 0, "magnetic_order": "none"}, "notes_on_the_results": {"notes": ["The free electrons' plasma energy is 4.82 eV (4.5 across c and 5.4 along c). The plasmon is given for light polarised along c, where the crystal conducts best. That polarisation's ε₁ first rises through zero at 0.79 eV, but with an ε₂ of 26 that is too damped to count as a plasmon. That polarisation has no plasmon up to 24 eV.", "Up to 8 eV, the mean ε₂ of the transitions between bands has local peaks of 46 at 0.9 eV and 43 at 1.7 eV. For light polarised along c, the ε₂ of the transitions between bands is already over 1 at 0.3 eV, the lowest energy that is looked at, so no onset is given.", "At 633 nm, depending on the polarisation, it reflects 57% across c and 66% along c, a contrast of 9 points.", "The absorption of a small sphere of it in water has no strong, clear peak between 0.5 and 5 eV, but rises to 36 μm² per μm³ by 5 eV. The sphere's plasmon needs ε₁ near −3.5 and a small ε₂.", "From 2.28 eV to 2.94 eV, ε₁ is negative for one polarisation and positive for another, and that is the widest of several such stretches. But to count as hyperbolic it has to be larger in size than ε₂ in both, and no such range is 0.05 eV wide. Within that stretch it comes nearest at 2.70 eV, where ε is 9.8 + 45i across c and −7.9 + 38i along c."]}, "run_times": {"this_property": ["r²SCAN single point with independent-particle optics (8 atoms, 640 k-points, 142 bands, k·p interpolation between the k-points): 2.0 min on 4 vCPUs (AMD EPYC)."]}}